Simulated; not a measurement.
{"formula": "K2CeHfS4", "space_group": "P2/m", "property": "altermagnetism and spin splitting", "method": {"name": "r²SCAN+rVV10", "program": "dft", "known_error": "Its classing of a given order agreed with a second analysis for all 137 antiferromagnets in our tests, so it is as sure as the calculated order and structure."}, "notes": ["These values belong to the calculated collinear order, which may well not be the real one, and another order would have others.", "The values leave out spin–orbit coupling.", "The remaining notes are on the crystal's structure and ground state.", "r²SCAN leaves the 4f electron of trivalent Ce at the Fermi level, which can make an insulator a metal. A partly filled 4f shell has several states in r²SCAN, and a calculation can end in one that is up to 0.1 eV per atom above the lowest.", "r²SCAN+rVV10 can give a metal moments that are too large, or that the real one lacks, and can choose the wrong order."], "caution": "The crystal's structure or ground state is in some doubt; see the notes after the results.", "structure": {"cell": {"a": 6.908, "b": 3.909, "c": 7.629, "beta": 106.79}, "sites": [["K", "1a", 0, 0, 0], ["K", "1e", 0.5, 0.5, 0], ["Ce", "1f", 0, 0.5, 0.5], ["Hf", "1g", 0.5, 0, 0.5], ["S", "2m", 0.2638, 0, 0.7099], ["S", "2n", 0.2891, 0.5, 0.3013]], "relaxed_in": "r²SCAN+rVV10", "starting_structure": "a calculated one from the Alexandria database"}, "values": {"is_altermagnet": false, "largest_spin_moment_within_a_sphere_μB": 0.99}, "ground_state": {"method": "r²SCAN+rVV10", "program": "dft", "energy_above_hull_meV_per_atom": 63, "magnetic_order": "antiferromagnetic", "kind_of_order_is_decided_in_this_method": false}, "notes_on_the_results": {"notes": ["In the calculated order, spins are parallel out to 3.91 Å, and opposed in all of the Ce–Ce pairs at 6.91 Å and in all at 7.63 Å. The real crystal's pattern can be another.", "It isn't an altermagnet, since a translation takes one spin's atoms to the other's, which makes the two spins' bands the same at every k-point. None of the orders that were searched is one.", "The remaining notes are on the crystal's structure and ground state.", "The magnetic order is undecided, since the states that were compared may fill their orbitals differently."]}}